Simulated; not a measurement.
{"formula": "BaMgF4", "space_group": "Cmc2_1", "property": "the electronic and static permittivities, Born charges and optical vibrations at Γ", "method": {"name": "the dielectric response, starting from the crystal as relaxed in r²SCAN+D4", "program": "our DFT code", "run_in": "r²SCAN+D4", "as_run": ["Our DFT code calculated the response to a field by perturbation theory in r²SCAN, and the vibrations at Γ from displacements in r²SCAN+D4, for the relaxed crystal."], "by_quantity": ["birefringence: r²SCAN, of the electrons alone, at long wavelengths; in size", "electronic permittivity: r²SCAN", "refractive index: r²SCAN, of the electrons alone, at long wavelengths"], "in_general": "Perturbation theory gives the electronic permittivity and, except in most magnets, the Born charges. Where it can't take the ground state's functional, another stands in. Harmonic vibrations give the ions' part. Against measurements, r²SCAN's electronic permittivity was typically 5% off (HSE06's 2%), at worst 31% high or 66% low, and the top frequency 3%. Across 120 crystals, r²SCAN's static permittivity was typically 4% off below 20, and 21% above. Our DFT code gives the electrons' response and force constants. A repeat uses VASP. Our own scripts take slopes where runs give only forces or Berry phases, impose symmetry and sum rules, find the modes, and apply Gonze and Lee's formulas."}, "notes": ["Our DFT code calculated the response to a field by perturbation theory in r²SCAN, and the vibrations at Γ from displacements in r²SCAN+D4, for the relaxed crystal."], "values": {"electronic_permittivity": "2.23 (in r²SCAN)", "static_permittivity": 10.4, "refractive_index": "1.495 (in r²SCAN)", "birefringence": "0.027 (in r²SCAN)", "lowest_optical_vibration_at_Γ_in_cm⁻¹": 57, "highest_vibration_at_Γ_without_the_longitudinal_shift_in_cm⁻¹": 521, "highest_vibration_at_Γ_with_the_longitudinal_shift_in_cm⁻¹": 575}, "structure": {"cell": {"a": 4.12, "b": 14.418, "c": 5.804}, "sites": [["Ba", "4a", 0, 0.1475, 0], ["Mg", "4a", 0, 0.4137, 0.0355], ["F", "4a", 0, 0.0791, 0.5435], ["F", "4a", 0, 0.3037, 0.2342], ["F", "4a", 0, 0.3321, 0.7713], ["F", "4a", 0, 0.4759, 0.3439]], "relaxed_in": "r²SCAN+D4", "starting_structure": "a measured one from the Crystallography Open Database"}, "notes_on_the_results": {"notes": ["Electronic permittivity ε∞, with the ions held: 2.27 along a, 2.19 along b and 2.25 along c, with a mean of 2.23. Well below the gap and above the vibrations, the mean gives a refractive index of 1.495, and the birefringence is 0.027.", "Born charges in e, as means over directions: Ba +2.63 (principal values +2.33, +2.71 and +2.83), Mg +2.01, F1 −1.13 (principal values −1.28, −1.18 and −0.92), F2 −1.20 (principal values −1.41, −1.21 and −1.00), F3 −1.19 (principal values −1.30, −1.28 and −1.00), F4 −1.11. For a shift and a field along c they are +2.63, +2.07, −1.15, −1.18, −1.28 and −1.09.", "Static permittivity, with the ions free and the cell held: 7.99 along a, 14.8 along b and 8.26 along c, with a mean of 10.4. Of the 8.13 that the ions add to the mean, 3.01 comes from the vibration at 57 cm⁻¹ (kinetic energy 58% Ba and 37% F), 0.77 from that at 159 cm⁻¹ (66% F and 25% Ba) and 0.67 from that at 261 cm⁻¹ (52% Mg and 48% F). The polar vibrations' mean frequency, weighted by what each adds and taken over inverse squares, is 83 cm⁻¹.", "Optical vibrations at Γ, without the longitudinal shift, run from 57 to 521 cm⁻¹, and number 33. The lowest one's kinetic energy is 58% Ba and 37% F, and the highest one's 67% F and 33% Mg. With the field that a long polar wave brings, the highest frequency in any direction is 575 cm⁻¹, and that vibration's kinetic energy is 52% Mg and 47% F."]}, "run_times": {"this_calculation": ["Our DFT code, r²SCAN+D4 finite-difference Γ-point phonons with their ground state (12 atoms, 48 k-points): 3.2 min on 16 vCPUs (AMD EPYC).", "Our DFT code, r²SCAN DFPT permittivity and Born charges with their ground state (12 atoms, 48 k-points): 28 s on 16 vCPUs (AMD EPYC).", "Together these used 58 vCPU-minutes."]}}